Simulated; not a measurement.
{"formula": "RbY(NH2)4", "space_group": "C2/c", "property": "refractive index and optical absorption", "method": {"name": "r²SCAN by independent particles, moved to HSE06's gap, without excitons, local fields, phonons or spin–orbit coupling", "program": "dft", "known_error": "In our tests on 54 crystals with direct gaps over 1.2 eV, it missed the refractive index measured below the gap by 3% on average, while Abbe numbers were about a quarter too high, and absorption near the edge was often only half the measured."}, "notes": ["The remaining notes are on the crystal's structure and ground state.", "The gap in r²SCAN is typically 20 to 30% too narrow, by our tests."], "structure": {"cell": {"a": 7.267, "b": 17.174, "c": 5.855, "beta": 116.71}, "sites": [["Rb", "4e", 0, 0.1928, 0.25], ["Y", "4e", 0, 0.4345, 0.25], ["N", "8f", 0.207, 0.3395, 0.1873], ["N", "8f", 0.2044, 0.4569, 0.697], ["H", "8f", 0.1507, 0.0206, 0.2328], ["H", "8f", 0.15, 0.1438, 0.7852], ["H", "8f", 0.1511, 0.3104, 0.0175], ["H", "8f", 0.2068, 0.4209, 0.8372]], "relaxed_in": "r²SCAN", "starting_structure": "a guess, made by putting other elements into another crystal's structure, and relaxing or resizing it with learned potentials"}, "values": {"refractive_index_at_long_wavelengths": 1.64, "electronic_permittivity": 2.68, "refractive_index_at_589_nm": 1.66, "refractive_index_at_589_nm_by_polarisation": {"at 46° from a": 1.64, "at 19° from c": 1.67, "along b": 1.68}, "birefringence_at_long_wavelengths": 0.03, "birefringence_at_589_nm": 0.038, "abbe_number": 33, "onset_of_direct_absorption_at_1_per_μm_eV": 4.18, "onset_above_band_gap_eV": 0.11, "onset_of_direct_absorption_at_10_per_μm_eV": 5.63, "direct_absorption_at_589_nm_per_μm": 0, "efficiency_of_an_ideal_solar_cell_0.5_μm_thick_by_direct_absorption_percent": 0.0}, "ground_state": {"method": "r²SCAN", "program": "dft", "energy_above_hull_meV_per_atom": 0, "magnetic_order": "none"}, "notes_on_the_results": {"notes": ["Every transition is moved up by 0.91 eV, which makes the least direct gap 4.11 eV, as in HSE06. The band gap in HSE06 is 4.07 eV, and without phonons nothing is absorbed between the two.", "The transition across r²SCAN's least direct gap, at Γ, is weak: its Kane energy 2|p|²/m is 0.63 eV, as a mean over polarisations. The first transition at that point whose mean Kane energy is 1 eV or more lies 0.09 eV higher.", "Some polarisation reaches 1 per μm at 4.13 eV, and at 4.51 eV all of them do, a spread of 0.39 eV. The first polarisation lies at 16° from c and the last at 13° from a, 88° apart.", "Up to 11 eV, the mean ε₂, smoothed by 0.1 eV, has a peak of 1.9 at 6.5 eV.", "The onsets share the error of HSE06's gap. In our tests on crystals other than halides to which it gave 4 to 6 eV, HSE06 missed 14 measured band gaps by 0.4 eV on average, nearly always too narrow, and 28 edges of absorption by as much, either way."]}, "run_times": {"this_property": ["HSE06 single point with band energies (28 atoms, 20 k-points, bands at 5 k-points): 11 s on 16 vCPUs (AMD EPYC).", "r²SCAN single point with independent-particle optics (28 atoms, 48 k-points, 24-point k-mesh for the optics, 133 bands, k·p interpolation between the k-points): 1.8 min on 4 vCPUs (Intel Xeon).", "r²SCAN single point with independent-particle optics (28 atoms, 48 k-points, 1 k-point for the optics, 52 empty bands): 35 s on 4 vCPUs (Intel Xeon).", "Together these used 12 vCPU-minutes."]}}